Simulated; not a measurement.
{"formula": "La3AgSiSe7", "space_group": "P6_3", "property": "self-trapping of a carrier as a small polaron", "of": {"carrier": "electron"}, "method": {"name": "r²SCAN supercell at one k-point, searched from several distortions in PBEsol, with the carrier's self-interaction avoided by taking its energy from an orbital of the distorted, neutral cell and its forces from a run with a twentieth of it", "program": "VASP 6.6.1, with our DFT code for the permittivities", "known_error": "In 34 cases in oxides and halides, of which only three were free holes, it agreed with measurement on whether a carrier traps itself."}, "notes": ["Only a few of the crystal's bonds and sites were distorted, so a trap elsewhere isn't ruled out.", "The remaining notes are on the crystal's structure and ground state.", "r²SCAN puts Cu's and Ag's filled d levels too high, so such a compound's gap is typically 0.6 to 1.1 eV too narrow, and can close."], "caution": "Some of these results are doubtful; see the notes after them.", "structure": {"cell": {"a": 10.9, "c": 6.103}, "sites": [["Ag", "2a", 0, 0, 0], ["La", "6c", 0.1247, 0.3578, 0.4606], ["Si", "2b", "1/3", "2/3", 0.8696], ["Se", "2b", "1/3", "2/3", 0.2381], ["Se", "6c", 0.0916, 0.266, 0.9745], ["Se", "6c", 0.1125, 0.5884, 0.7249]], "relaxed_in": "r²SCAN", "starting_structure": "a measured one from the Crystallography Open Database"}, "values": {"trapping_energy_eV": 0.0}, "ground_state": {"method": "r²SCAN", "program": "our DFT code", "energy_above_hull_meV_per_atom": 0, "magnetic_order": "none"}, "notes_on_the_results": {"notes": ["The supercell has 48 atoms, and its images lie 10.9 Å apart. In that cell, at one mean-value k-point, away from Γ, VASP relaxed one starting distortion with PBEsol, in which it never bound the electron, and then that one with r²SCAN. In r²SCAN, at that k-point, the undistorted cell's lowest empty orbital is 85% on La and 13% on Se, counting only what lies within spheres about the atoms, which would miss much of it if it is s-like.", "No self-trapped electron was found. From the likeliest starting structure it spread too far to count as localised in both functionals, even when the forces that it exerts on the atoms were artificially increased. So the trapping energy is given as 0. A large polaron, wider than the cell, isn't ruled out.", "A starting distortion around a single atom was calculated for La, and for no other element. Much of the conduction-band bottom lies on La, whose 4f levels r²SCAN puts too low, so the result is less certain than usual.", "The remaining notes are on the crystal's structure and ground state.", "Its volume ends 8% larger than in the measured structure from which it began, which is beyond the usual error."]}, "run_times": {"this_property": ["Our DFT code, r²SCAN single point (24 atoms, 36 k-points): 45 s on 4 vCPUs (Intel Xeon).", "Our DFT code, r²SCAN DFPT Γ-point phonons, permittivity and Born charges with their ground state (24 atoms, 45 k-points, further k-points of its own for the field's response): 3.1 min on 16 vCPUs (AMD EPYC).", "pydefect, finite-size charge corrections: 3 s on 4 vCPUs (AMD EPYC)."]}}